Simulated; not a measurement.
{"formula": "CuInAl4Se8", "space_group": "C2", "property": "electronic permittivity and Born charges", "method": {"name": "HSE06 perturbation theory, with the ions held, on the structure from r²SCAN", "program": "dft", "known_error": "In our tests of HSE06 on 19 crystals without moments, the electronic permittivity was typically 2% from the measured one, and at worst 35% too low."}, "notes": ["The indices and the reflectance, at normal incidence, hold well below the gap and above the vibrations, and the polarisability is by Clausius and Mossotti's relation. A single permittivity is a mean over directions, and the single index and the reflectance follow from the mean electronic permittivity. The principal indices are listed lowest first, and the birefringence is their spread.", "Tensors have x along a and y in the plane of a and b, and a Born tensor is that of the atom at its site's listed position, with a row for each direction of the field. An element's sites are numbered in the structure's order.", "The structure's stability wasn't tested in HSE06.", "The remaining notes are on the crystal's structure and ground state.", "r²SCAN puts Cu's and Ag's filled d levels too high, so such a compound's gap is typically 0.6 to 1.1 eV too narrow, and can close."], "caution": "Some of these results are doubtful; see the notes after them.", "values": {"electronic_permittivity": 5.92, "refractive_index": 2.43, "principal_refractive_indices": [2.426, 2.43, 2.44], "birefringence": 0.014, "reflectance_below_the_gap": 0.174, "electronic_polarisability_Å3_per_formula_unit": 51.4, "electronic_permittivity_tensor": [[5.95, 0, -0.01], [0, 5.88, 0], [-0.01, 0, 5.91]], "born_charges_e": [{"site": "Cu", "mean": 0.91, "tensor": [[0.98, 0, 0.01], [0, 0.77, 0], [-0.03, 0, 0.97]]}, {"site": "In", "mean": 2.82, "tensor": [[2.98, 0, 0.31], [0, 2.5, 0], [-0.32, 0, 2.97]]}, {"site": "Al1", "mean": 2.54, "tensor": [[2.59, 0, -0.4], [0, 2.36, 0], [0.51, 0, 2.68]]}, {"site": "Al2", "mean": 2.52, "tensor": [[2.67, 0, -0.53], [0, 2.35, 0], [0.4, 0, 2.55]]}, {"site": "Al3", "mean": 2.5, "tensor": [[2.26, 0.06, 0.02], [0.02, 2.98, -0.14], [0.01, 0.19, 2.27]]}, {"site": "Se1", "mean": -1.78, "tensor": [[-1.32, -0.64, 0.05], [-0.68, -1.76, 0.12], [-0.07, 0.18, -2.27]]}, {"site": "Se2", "mean": -1.65, "tensor": [[-1.43, -0.48, 0.32], [-0.51, -1.7, 0.25], [0.16, 0.39, -1.82]]}, {"site": "Se3", "mean": -1.8, "tensor": [[-2.23, -0.09, -0.02], [-0.02, -1.83, -0.69], [-0.12, -0.61, -1.33]]}, {"site": "Se4", "mean": -1.66, "tensor": [[-1.88, -0.45, -0.07], [-0.36, -1.68, -0.49], [-0.25, -0.48, -1.43]]}]}, "structure": {"cell": {"a": 7.99, "b": 10.883, "c": 7.978, "beta": 90.19}, "sites": [["Cu", "2a", 0, 0, 0], ["In", "2b", 0, 0.5038, 0.5], ["Al", "2a", 0, 0.5122, 0], ["Al", "2b", 0, 0.9911, 0.5], ["Al", "4c", 0.2408, 0.7522, 0.2392], ["Se", "4c", 0.0049, 0.3655, 0.233], ["Se", "4c", 0.0053, 0.8722, 0.7486], ["Se", "4c", 0.2315, 0.139, 0.4965], ["Se", "4c", 0.2495, 0.6289, 0.9953]], "relaxed_in": "r²SCAN", "starting_structure": "a guess, made by putting other elements into another crystal's structure, and relaxing or resizing it with learned potentials"}, "ground_state": {"method": "r²SCAN", "program": "dft", "energy_above_hull_meV_per_atom": 0, "magnetic_order": "none"}, "notes_on_the_results": {"notes": ["Those differ slightly, which adds to the error of any difference between the runs, and can by itself fail a check.", "The field's k-mesh was a little too coarse. So HSE06's response is corrected by two thirds of the change that r²SCAN shows from that mesh to a converged one, since HSE06's electronic permittivity changed by about that share in our tests. Uncorrected, the mean electronic permittivity is 5.79.", "Where the gap without exact exchange is narrow or closed, as it is here, HSE06's electronic permittivity can be far off."]}, "run_times": {"this_property": ["HSE06 single point (14 atoms, 30 k-points): 30 s on 16 vCPUs (AMD EPYC).", "HSE06 DFPT permittivity and Born charges with their ground state (14 atoms, 30 k-points): 18 min on 32 vCPUs (Intel Xeon).", "r²SCAN DFPT permittivity and Born charges with their ground state (14 atoms, 30 k-points): 4.2 min on 16 vCPUs (Intel Xeon).", "r²SCAN DFPT permittivity and Born charges with their ground state (14 atoms, 60 k-points, further k-points of its own for the field's response): 64 s on 16 vCPUs (AMD EPYC).", "Together these used 11 vCPU-hours."]}}